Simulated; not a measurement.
{"formula": "FrSiH3", "space_group": "Pnma", "property": "refractive index and optical absorption", "method": {"name": "r²SCAN by independent particles, moved to HSE06's gap, without excitons, local fields, phonons or spin–orbit coupling", "program": "dft", "known_error": "In our tests on 54 crystals with direct gaps over 1.2 eV, it missed the refractive index measured below the gap by 3% on average, while Abbe numbers were about a quarter too high, and absorption near the edge was often only half the measured."}, "notes": ["The onsets share the error of HSE06's gap. In our tests on 150 semiconductors to which it gave 1 to 4 eV, HSE06 missed the measured gap by 0.3 eV on average, and was up to about 1 eV too narrow in ionic ones.", "The remaining notes are on the crystal's structure and ground state.", "Nearly all the compounds of Fr from which the hull is built are copies of like elements' compounds, so a missing competing phase is likelier than usual.", "The gap in r²SCAN is typically 20 to 30% too narrow, by our tests."], "structure": {"cell": {"a": 9.749, "b": 6.081, "c": 7.534}, "sites": [["Fr", "4c", 0.1972, 0.25, 0.1621], ["Si", "4c", 0.04, 0.25, 0.6608], ["H", "4c", 0.3842, 0.25, 0.8096], ["H", "8d", 0.0653, 0.0663, 0.7977]], "relaxed_in": "r²SCAN", "starting_structure": "a guess, made by putting other elements into another crystal's structure, with its cell estimated from like compounds, by learned potentials and a fit to DFT's volumes"}, "values": {"refractive_index_at_long_wavelengths": 1.86, "electronic_permittivity": 3.46, "refractive_index_at_589_nm": 1.96, "refractive_index_at_589_nm_by_polarisation": {"along a": 1.94, "along b": 1.98, "along c": 1.97}, "birefringence_at_long_wavelengths": 0.029, "birefringence_at_589_nm": 0.033, "abbe_number": 9.8, "onset_of_direct_absorption_at_1_per_μm_eV": 2.97, "onset_above_band_gap_eV": 0.08, "onset_of_direct_absorption_at_10_per_μm_eV": 3.45, "direct_absorption_at_589_nm_per_μm": 0, "efficiency_of_an_ideal_solar_cell_0.5_μm_thick_by_direct_absorption_percent": 4.8}, "ground_state": {"method": "r²SCAN", "program": "dft", "energy_above_hull_meV_per_atom": 19, "magnetic_order": "none"}, "notes_on_the_results": {"notes": ["Every transition is moved up by 0.43 eV, which makes the least direct gap 2.89 eV, as in HSE06. That is also its band gap.", "The transition across r²SCAN's least direct gap, at Γ, is allowed: its Kane energy 2|p|²/m is 1.19 eV, as a mean over polarisations (3.6 along a, 0.00 along b and 0.00 along c). That is summed over the 2 transitions within about 0.03 eV of the lowest.", "Some polarisation reaches 1 per μm at 2.91 eV, and at 3.30 eV all of them do, a spread of 0.39 eV. By axis, it is first reached at 2.91 eV along a, 3.24 eV along b and 3.30 eV along c.", "Up to 10 eV, the mean ε₂, smoothed by 0.1 eV, has peaks of 4.4 at 4.3 eV, 1.8 at 5.5 eV and 3.7 at 7.2 eV.", "Sunlight (AM1.5G) offers 2.5 mA/cm² above the band gap of 2.89 eV, of which a film 500 nm thick on a mirror, with no reflection at its front, absorbs 2.0. With only the radiative loss of a perfect absorber with that gap, a film's efficiency would be 4.8%."]}, "run_times": {"this_property": ["HSE06 single point with band energies (20 atoms, 24 k-points, bands at 1 k-point): 19 s on 32 vCPUs (Intel Xeon).", "r²SCAN single point with independent-particle optics, 2 runs (20 atoms, 54 k-points): 21 s (1 k-point for the optics, 34 empty bands) and 9.3 min (84 empty bands, k·p interpolation between the k-points) on 4 vCPUs (Intel Xeon).", "Together these used 49 vCPU-minutes."]}}